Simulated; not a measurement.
{"material": "amorphous Ta₀.₉Al₀.₁O₁.₇₅N₀.₄₄ on Si", "family": "amorphous insulators on silicon, germanium and other cubic channels", "design": {"channel": "Si", "host": "Ta", "guest": "Al", "share": 0.1, "nitrogen": 0.2}, "what": "one cell of amorphous Ta₀.₉Al₀.₁O₁.₇₅N₀.₄₄", "formula": "Al3Ta29N14O56", "method": "Quenched from the melt with the learned potential PET-MAD, which also gave the vibrations, and relaxed with its cell in r²SCAN (our DFT code). The gap with vibrations is from one snapshot, so its difference from the gap at rest is noisy. A gap is at Γ. It passes over one filled level for every 20 anions, and up to as many empty ones that are spread over fewer than ten atoms. The optical permittivity is from r²SCAN in VASP.", "check_against_measurements": {"summary": "This method failed its check, against internal photoemission from one group on 12 channels and photoemission from seven groups on silicon. Between channels, a change in the insulator's conduction edge over the channel's valence edge was 0.68 eV off (root mean square), where 0.5 was allowed and predicting no change gives 0.70. A change of insulator was 0.69 eV off for electrons, against 0.64, and 0.87 for holes, against 0.92. Without silica, both were about twice as far off as predicting no change. Against internal photoemission, the conduction edges of insulators other than silica lay 0.5 eV too low on silicon, on average, and 0.5 eV too high on germanium. Barriers for holes were 0.7 eV too high on average, and Al₂O₃'s and HfO₂'s on silicon 0.9 to 2.3 eV too high. Nine of the alloy channels weren't compared, SiGe among them. The channel's gap, which the barrier for electrons subtracts, is unchecked, as are the density, the permittivity and the bonds.", "properties": {}}, "caveats": ["By our own rule, a cell is partly crystallised if its cations' strongest Bragg peak is over half a perfect crystal's. Glassy ones have 0.15 to 0.4 of it, and some lie between.", "The hybrid's gaps of these glasses can miss those of real films by about 2 eV either way. Silica's is 9.9 eV against a measured 8.9 (Afanas'ev and Stesmans, 2000)."], "quench_ps": 14.1, "partly_crystallised": false, "density_g_cm3": 7.434, "optical_permittivity_zz": 4.643, "gap_ev": {"r2scan": 3.21, "hse06": 4.09, "dielectric_dependent_pbe0": 4.563, "dielectric_dependent_pbe0_with_vibrations": 4.466}, "cations": {"Al": {"anions_around": 4.333, "median_bond_angstrom": 1.848}, "Ta": {"anions_around": 5.552, "median_bond_angstrom": 1.982}}, "largest_force_left_ev_angstrom": 0.014, "structure_from_learned_potential": {"lattice_angstrom": [[11.34, 0.0, 0.0], [0.0, 11.34, 0.0], [0.0, 0.0, 11.34]], "sites_fractional": [["Al", 0.9396, 0.8065, 0.267], ["O", 0.364, 0.78, 0.5064], ["Ta", 0.3315, 0.7065, 0.6511], ["O", 0.052, 0.5949, 0.9054], ["Ta", 0.7147, 0.0474, 0.7334], ["O", 0.6463, 0.9831, 0.2719], ["N", 0.4658, 0.0715, 0.0847], ["Ta", 0.4952, 0.2437, 0.7995], ["O", 0.6162, 0.2239, 0.1688], ["O", 0.5599, 0.5504, 0.9424], ["N", 0.8073, 0.9874, 0.5881], ["Ta", 0.6394, 0.7968, 0.2563], ["O", 0.1578, 0.1411, 0.2853], ["N", 0.2829, 0.5065, 0.8896], ["O", 0.9685, 0.8333, 0.0045], ["Ta", 0.8855, 0.3399, 0.0494], ["Ta", 0.3604, 0.773, 0.3384], ["Ta", 0.7985, 0.8137, 0.5398], ["Al", 0.1461, 0.5345, 0.7905], ["Ta", 0.1007, 0.9458, 0.0146], ["O", 0.6834, 0.8106, 0.4139], ["O", 0.9123, 0.2362, 0.177], ["O", 0.115, 0.4354, 0.3079], ["O", 0.2905, 0.9413, 0.3574], ["O", 0.8156, 0.1919, 0.6846], ["O", 0.2597, 0.9229, 0.0501], ["N", 0.4644, 0.8543, 0.2284], ["O", 0.6407, 0.4636, 0.3753], ["O", 0.2224, 0.7616, 0.2478], ["Ta", 0.0436, 0.726, 0.5694], ["N", 0.9041, 0.7445, 0.6694], ["O", 0.4273, 0.4005, 0.4419], ["Ta", 0.1492, 0.6086, 0.2673], ["Ta", 0.1583, 0.9893, 0.7059], ["O", 0.284, 0.2892, 0.0866], ["O", 0.3169, 0.9127, 0.6929], ["O", 0.3926, 0.56, 0.6188], ["Ta", 0.4792, 0.5032, 0.3265], ["Ta", 0.4326, 0.9016, 0.0744], ["O", 0.021, 0.9341, 0.2083], ["Ta", 0.7735, 0.8677, 0.0157], ["O", 0.9796, 0.5411, 0.609], ["N", 0.104, 0.9437, 0.8489], ["Ta", 0.8935, 0.1254, 0.5343], ["O", 0.5999, 0.3774, 0.7736], ["O", 0.5191, 0.6761, 0.3393], ["N", 0.7969, 0.8158, 0.1863], ["O", 0.204, 0.4043, 0.5497], ["Ta", 0.0594, 0.4553, 0.4603], ["Ta", 0.4126, 0.6163, 0.9155], ["O", 0.5745, 0.1437, 0.6587], ["O", 0.4674, 0.4172, 0.1887], ["N", 0.6068, 0.8835, 0.0406], ["O", 0.7737, 0.9511, 0.8511], ["O", 0.3267, 0.5924, 0.3325], ["Ta", 0.1413, 0.2597, 0.6419], ["O", 0.2157, 0.1457, 0.7424], ["O", 0.3938, 0.1893, 0.282], ["O", 0.7943, 0.0352, 0.0709], ["Ta", 0.2096, 0.4166, 0.0217], ["Ta", 0.8294, 0.5801, 0.6803], ["N", 0.0128, 0.6757, 0.1878], ["N", 0.7743, 0.4178, 0.619], ["O", 0.4211, 0.0567, 0.5075], ["O", 0.8798, 0.513, 0.0801], ["O", 0.428, 0.7205, 0.7904], ["O", 0.8778, 0.2816, 0.8973], ["O", 0.9422, 0.081, 0.381], ["Ta", 0.7579, 0.3304, 0.7778], ["O", 0.3844, 0.313, 0.6926], ["Ta", 0.304, 0.1002, 0.3877], ["Al", 0.3605, 0.4152, 0.578], ["O", 0.8973, 0.4556, 0.3941], ["Ta", 0.6408, 0.0621, 0.134], ["N", 0.1755, 0.6604, 0.6867], ["Ta", 0.7631, 0.3881, 0.4553], ["O", 0.0351, 0.103, 0.6334], ["O", 0.0523, 0.3749, 0.0229], ["O", 0.4317, 0.0831, 0.8115], ["Ta", 0.459, 0.0108, 0.6615], ["O", 0.2242, 0.5356, 0.1268], ["O", 0.7142, 0.6595, 0.5925], ["Ta", 0.9573, 0.6604, 0.0227], ["O", 0.8017, 0.4978, 0.8273], ["O", 0.6699, 0.181, 0.8475], ["O", 0.2245, 0.1809, 0.5101], ["N", 0.7923, 0.6929, 0.9683], ["O", 0.4672, 0.2832, 0.9571], ["O", 0.112, 0.8773, 0.5831], ["N", 0.104, 0.6218, 0.4361], ["Ta", 0.0146, 0.1025, 0.2282], ["O", 0.0621, 0.0983, 0.0566], ["O", 0.1169, 0.3821, 0.7567], ["Ta", 0.45, 0.2439, 0.1276], ["O", 0.7749, 0.2251, 0.4511], ["O", 0.3903, 0.7282, 0.0273], ["N", 0.9264, 0.7912, 0.4345], ["O", 0.0028, 0.2952, 0.5396], ["O", 0.7203, 0.3843, 0.0382], ["O", 0.6473, 0.6299, 0.1634], ["Ta", 0.7047, 0.5568, 0.0315], ["O", 0.5955, 0.9216, 0.685]]}, "structure_after_r2scan": {"lattice_angstrom": [[11.661, 0.197, -0.208], [0.197, 11.146, 0.038], [-0.208, 0.038, 11.041]], "sites_fractional": [["Al", 0.9381, 0.802, 0.265], ["O", 0.3793, 0.7813, 0.5032], ["Ta", 0.3365, 0.7131, 0.652], ["O", 0.038, 0.5904, 0.8914], ["Ta", 0.714, 0.046, 0.7213], ["O", 0.6473, 0.9811, 0.2746], ["N", 0.4658, 0.0754, 0.0799], ["Ta", 0.5, 0.238, 0.7971], ["O", 0.6022, 0.2278, 0.1779], ["O", 0.5581, 0.5467, 0.9319], ["N", 0.8118, 0.9919, 0.5797], ["Ta", 0.6372, 0.7925, 0.246], ["O", 0.1506, 0.1478, 0.286], ["N", 0.2745, 0.5287, 0.8826], ["O", 0.9679, 0.8306, 0.0019], ["Ta", 0.8855, 0.3377, 0.0528], ["Ta", 0.3597, 0.7732, 0.3313], ["Ta", 0.8002, 0.8151, 0.5396], ["Al", 0.1318, 0.5458, 0.7671], ["Ta", 0.1018, 0.9349, 0.0198], ["O", 0.6869, 0.7869, 0.4075], ["O", 0.9059, 0.2325, 0.187], ["O", 0.1203, 0.4271, 0.3174], ["O", 0.2816, 0.9417, 0.3512], ["O", 0.81, 0.1917, 0.6822], ["O", 0.262, 0.9243, 0.0555], ["N", 0.4635, 0.8662, 0.2325], ["O", 0.6346, 0.4667, 0.3886], ["O", 0.2242, 0.7543, 0.2357], ["Ta", 0.0452, 0.7377, 0.5687], ["N", 0.9119, 0.7531, 0.6716], ["O", 0.4239, 0.3922, 0.4509], ["Ta", 0.1535, 0.6014, 0.2607], ["Ta", 0.164, 0.9866, 0.7103], ["O", 0.2836, 0.2891, 0.0489], ["O", 0.3202, 0.9164, 0.684], ["O", 0.3968, 0.5593, 0.6317], ["Ta", 0.4738, 0.4976, 0.3344], ["Ta", 0.4304, 0.9048, 0.0719], ["O", 0.0211, 0.9278, 0.2132], ["Ta", 0.7662, 0.8681, 0.0138], ["O", 0.0045, 0.5458, 0.6451], ["N", 0.1132, 0.9251, 0.8509], ["Ta", 0.9028, 0.1301, 0.5401], ["O", 0.5962, 0.3676, 0.7435], ["O", 0.5104, 0.6714, 0.3187], ["N", 0.7972, 0.8122, 0.1827], ["O", 0.2036, 0.4124, 0.571], ["Ta", 0.0609, 0.4599, 0.4642], ["Ta", 0.4092, 0.6181, 0.919], ["O", 0.5728, 0.1358, 0.6473], ["O", 0.4546, 0.4185, 0.1899], ["N", 0.6052, 0.8799, 0.0446], ["O", 0.7711, 0.9466, 0.8444], ["O", 0.3249, 0.5898, 0.3446], ["Ta", 0.151, 0.2596, 0.6572], ["O", 0.2177, 0.1394, 0.7644], ["O", 0.3756, 0.1934, 0.2748], ["O", 0.7821, 0.0378, 0.0691], ["Ta", 0.1916, 0.4119, 0.9857], ["Ta", 0.8434, 0.5884, 0.7063], ["N", 0.0148, 0.6723, 0.1876], ["N", 0.7995, 0.427, 0.631], ["O", 0.4242, 0.0536, 0.4947], ["O", 0.8754, 0.5149, 0.0805], ["O", 0.4236, 0.7362, 0.8004], ["O", 0.8719, 0.2722, 0.9], ["O", 0.9533, 0.0788, 0.3899], ["Ta", 0.7527, 0.3289, 0.7785], ["O", 0.3744, 0.3039, 0.6979], ["Ta", 0.2961, 0.1021, 0.3849], ["Al", 0.3579, 0.4165, 0.5866], ["O", 0.8988, 0.4772, 0.4022], ["Ta", 0.6358, 0.0674, 0.1359], ["N", 0.1838, 0.6803, 0.6813], ["Ta", 0.7722, 0.4051, 0.4616], ["O", 0.0389, 0.1101, 0.651], ["O", 0.0426, 0.3677, 0.0265], ["O", 0.4466, 0.0731, 0.8055], ["Ta", 0.4665, 0.9994, 0.6499], ["O", 0.2027, 0.5197, 0.1153], ["O", 0.7279, 0.66, 0.6103], ["Ta", 0.9527, 0.6572, 0.0175], ["O", 0.7846, 0.4939, 0.8425], ["O", 0.6703, 0.1772, 0.8443], ["O", 0.225, 0.1741, 0.5225], ["N", 0.7942, 0.6945, 0.9488], ["O", 0.4792, 0.2898, 0.9537], ["O", 0.1063, 0.8923, 0.5731], ["N", 0.0999, 0.6249, 0.4364], ["Ta", 0.0128, 0.0995, 0.2298], ["O", 0.0551, 0.0904, 0.0538], ["O", 0.1318, 0.3772, 0.7923], ["Ta", 0.4401, 0.2476, 0.1232], ["O", 0.7938, 0.2413, 0.449], ["O", 0.3969, 0.7223, 0.0436], ["N", 0.9222, 0.7949, 0.4334], ["O", 0.0128, 0.3028, 0.5527], ["O", 0.7212, 0.3826, 0.0413], ["O", 0.655, 0.6328, 0.1525], ["Ta", 0.7044, 0.555, 0.0154], ["O", 0.6059, 0.9112, 0.665]]}, "run_times": ["r²SCAN and HSE06 on the channel's crystal in our DFT code (8 atoms): 26 s on 16 vCPUs (Intel Xeon).", "melt, quench and vibrations of the glass with PET-MAD, 6 runs (102 atoms): 2,300 to 2,448 s each on 4 vCPUs (AMD EPYC).", "r²SCAN relaxation of the glass in our DFT code, 6 runs (102 atoms): 252 to 1,337 s each on 16 vCPUs (AMD EPYC, Intel Xeon).", "levels of the glass in our DFT code, once with HSE06 and twice with dielectric-dependent PBE0, 6 runs (102 atoms): 304 to 1,390 s each on 16 vCPUs (AMD EPYC, Intel Xeon).", "melt and quench of the insulator on the channel with PET-MAD, 10 runs (220 atoms): 478 to 1,344 s each on 16 vCPUs (AMD EPYC, Intel Xeon).", "r²SCAN relaxation of the stack in our DFT code, 10 runs (220 atoms): 142 to 582 s each on 16 vCPUs (AMD EPYC, Intel Xeon)."]}